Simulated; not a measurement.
{"formula": "Pd8Zn3As2", "space_group": "Cmmm", "property": "optical response and colour of a metal", "method": {"name": "r²SCAN", "program": "dft", "known_error": "In our tests on 21 metals, its reflectance near 633 nm missed the measured one by 4 percentage points in the median, but by 19 to 28 in copper, TiN and AuAl₂, and in an earlier test by 38 in VN."}, "notes": ["The spectrum is that of independent particles, without local fields or spin–orbit coupling. The free electrons' damping isn't calculated, but taken as 0.1 eV. The transitions between bands are smeared by 0.1 eV, and their lifetimes, which would smooth peaks and dips, are left out.", "A reflectance is a flat surface's at normal incidence, and the colour is that of its mirror reflection in daylight. They and ε are means over polarisations. The film is free-standing and has that mean ε, and the sunlight is AM1.5G. The sphere is far smaller than the wavelength, and a value for a range is a mean over photon energy.", "The lowest plasmon is taken as the first energy at which ε₁ rises through zero with an ε₂ under 2, or under 5 if that zero is sharp."], "values": {"unscreened_plasma_energy_of_free_electrons_eV": 3.71, "least_unscreened_plasma_energy_over_polarisations_eV": 3.29, "polarisation_of_plasmon_and_onset": "along c", "lowest_plasmon_eV": null, "interband_onset_eV": null, "reflectance_percent": {"450 nm": 51, "550 nm": 54, "633 nm": 59, "650 nm": 60}, "permittivity_at_633_nm": {"ε1": -6.3, "ε2": 17}, "interband_ε2": {"0.5 eV": 94, "0.75 eV": 61, "1 eV": 48, "1.25 eV": 35, "1.5 eV": 26, "2 eV": 16, "3 eV": 12, "5 eV": 5.6}, "plasmonic_quality_−ε1/ε2_at_633_nm": 0.37, "colour_CIELAB": {"L*": 79, "a*": 2, "b*": 3, "C*": 4}, "sunlight_absorbed_by_an_opaque_piece_percent": 38, "daylight_through_a_10_nm_film_percent": 28, "width_of_hyperbolic_range_eV": 0.0, "absorption_of_a_small_sphere_in_water_um2_per_um3": {"400 to 700 nm": 19, "700 to 1350 nm": 4.6}, "mean_interband_ε2_from_800_to_2500_nm": 49}, "structure": {"cell": {"a": 7.269, "b": 13.173, "c": 4.244}, "sites": [["Pd", "4i", 0, 0.1682, 0], ["Pd", "4i", 0, 0.3865, 0], ["Pd", "8q", 0.2252, 0.1183, 0.5], ["Zn", "2c", 0.5, 0, 0.5], ["Zn", "4g", 0.1918, 0, 0], ["As", "4j", 0, 0.2679, 0.5]], "relaxed_in": "r²SCAN", "starting_structure": "a calculated one from the Alexandria database"}, "ground_state": {"method": "r²SCAN", "program": "dft", "energy_above_hull_meV_per_atom": 77, "magnetic_order": "none"}, "notes_on_the_results": {"notes": ["The free electrons' plasma energy is 3.71 eV (3.6 along a, 3.3 along b and 4.1 along c). The plasmon is given for light polarised along c, where the crystal conducts best. That polarisation's ε₁ first rises through zero at 5.64 eV, but with an ε₂ of 4.4 that is too damped to count as a plasmon. With such a loss a zero counts only if its width is under a fifth of its energy, and this one's width is 3.83 eV. That polarisation has no plasmon up to 24 eV.", "Up to 8 eV, the mean ε₂ of the transitions between bands has a local peak of 96 at 0.5 eV. For light polarised along c, the ε₂ of the transitions between bands is already over 1 at 0.3 eV, the lowest energy that is looked at, so no onset is given.", "At 633 nm, by axis, ε is −4.1 + 18i along a, −12 + 17i along b and −2.7 + 16i along c. Depending on the polarisation, it reflects 57% along a, 68% along b and 53% along c, a contrast of 14 points by the unrounded values.", "The absorption of a small sphere of it in water has no strong, clear peak between 0.5 and 5 eV, but rises to 82 μm² per μm³ by 5 eV. The sphere's plasmon needs ε₁ near −3.5 and a small ε₂.", "From 5.55 eV to 6.93 eV, ε₁ is negative for one polarisation and positive for another, and that is the widest of several such stretches. But to count as hyperbolic it has to be larger in size than ε₂ in both, and no such range is 0.05 eV wide. Within that stretch it comes nearest at 5.80 eV, where ε is 0.66 + 5.0i along a, −0.89 + 5.5i along b and 0.24 + 4.5i along c."]}, "run_times": {"this_property": ["r²SCAN single point with independent-particle optics (13 atoms, 300 k-points, 209 bands, k·p interpolation between the k-points): 3.9 min on 4 vCPUs (Intel Xeon)."]}}